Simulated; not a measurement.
{"formula": "Rh6SiB2", "space_group": "Immm", "property": "Bader charges", "method": {"name": "r²SCAN, with Bader's analysis of the density", "program": "our DFT code", "known_error": "In our tests on over 100 crystals, our DFT code's and VASP's mean charges of an element differed by 0.01 e in the median, and by about 0.3 e at most, in perchlorates, where our DFT code's match a calculation with all the electrons."}, "notes": ["Sites are numbered by element in the order of the structure's list, and are given only where an element's atoms differ by 0.05 e or more.", "A Bader charge is not an oxidation state: in a salt it's usually smaller, and in an alloy it also counts how the atoms share the space.", "Our own script averages the atoms' charges, and gives any maximum of the density on a bond between two like atoms of a non-metal or metalloid to those atoms.", "Electrons between the atoms, as in an electride, count as an atom's unless the density has a maximum there."], "structure": {"cell": {"a": 7.156, "b": 7.385, "c": 8.028}, "sites": [["Rh", "8l", 0, 0.189, 0.2364], ["Rh", "8m", 0.3136, 0, 0.3222], ["Rh", "8n", 0.2904, 0.187, 0], ["Si", "2a", 0, 0, 0], ["Si", "2c", 0.5, 0.5, 0], ["B", "4g", 0, 0.3563, 0], ["B", "4j", 0.5, 0, 0.1149]], "relaxed_in": "r²SCAN", "starting_structure": "a calculated one from the Alexandria database"}, "values": {"mean_charges_e": {"Rh": -0.18, "Si": 0.94, "B": 0.08}, "charges_of_unlike_sites_e": {"Rh1": -0.32, "Rh2": -0.1, "Rh3": -0.13, "Si1": 1.32, "Si2": 0.57}, "mean_basin_volumes_Å3": {"Rh": 14.0, "Si": 9.5, "B": 6.4}}, "ground_state": {"method": "r²SCAN", "program": "our DFT code", "energy_above_hull_meV_per_atom": 66, "magnetic_order": "none"}, "run_times": {"this_property": ["Our DFT code, r²SCAN single point with Bader charges (18 atoms, 432 k-points): 16 s on 16 vCPUs (Intel Xeon)."]}}